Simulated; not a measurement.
{"formula": "PtSe2F", "space_group": "P-1", "property": "effective masses", "method": {"name": "r²SCAN+rVV10 without spin–orbit coupling or phonons, as the bare bands' conductivity masses, averaged over each edge's carriers at 300 K", "program": "The DFT code and BoltzTraP2 26.3.1"}, "notes": ["A carrier's mass is the harmonic mean over directions.", "The distance to the next band is the least at one k-point, among the states within 0.1 eV of the edge.", "Spin–orbit coupling on its heavy atoms can change the masses markedly.", "Coordinates of k are in the reciprocal axes of the conventional cell."], "caution": "Some of these results are doubtful; see the notes after them.", "values": {"electron_mass_mₑ": 0.41, "electron_masses_by_direction_mₑ": {"at 16° from [110]": 0.19, "at 18° from [1−10]": 0.85, "at 13° from the normal to the ab plane": 1.2}, "electron_mass_within_layers_mₑ": 0.32, "electron_density_of_states_mass_mₑ": 0.55, "effective_density_of_conduction_states_at_300_K_per_cm3": 1e+19, "conduction_bottom_at": "zone-boundary point k = (0.5, 0, 0.5)", "distance_to_the_next_conduction_band_eV": 1.32, "hole_mass_mₑ": 0.56, "hole_masses_by_direction_mₑ": {"at 17° from [111]": 0.23, "at 19° from [10−1]": 2.1, "at 6° from [1−11]": 2.2}, "hole_mass_within_layers_mₑ": 0.45, "hole_density_of_states_mass_mₑ": 1.4, "effective_density_of_valence_states_at_300_K_per_cm3": 4.1e+19, "valence_top_at": "near k = (0.09, 0.45, −0.06)", "distance_to_the_next_valence_band_eV": 0.33}, "structure": {"cell": {"a": 3.76, "b": 6.542, "c": 6.326, "alpha": 82.42, "beta": 80.27, "gamma": 85.69}, "sites": [["Pt", "1a", 0, 0, 0], ["Pt", "1e", 0.5, 0.5, 0], ["Se", "2i", 0.0178, 0.3398, 0.7764], ["Se", "2i", 0.4224, 0.151, 0.2022], ["F", "2i", 0.2155, 0.7145, 0.443]], "relaxed_in": "r²SCAN+rVV10", "starting_structure": "a calculated one from the Alexandria database"}, "ground_state": {"method": "r²SCAN+rVV10", "program": "dft", "energy_above_hull_meV_per_atom": 115, "magnetic_order": "none"}, "notes_on_the_results": {"notes": ["The gap of these bands, 0.35 eV, is well under HSE06's with spin–orbit coupling, 0.64, so a light band's mass is probably too light.", "The remaining notes are on the crystal's structure and ground state.", "In r²SCAN+rVV10, a gap as narrow as this crystal's is often half the real one, or less."], "on_the_method": {"known_error": "These bands' gap is far from HSE06's, which our tests don't cover, and a light band's mass can then be off by a factor of two or more."}}, "run_times": {"this_property": ["r²SCAN+rVV10 single point with band energies, 5 runs (8 atoms, 160 k-points): from 11 s (bands at 320 k-points) to 17 s (bands at 265 k-points) on 16 vCPUs (AMD EPYC), summing to 65 s.", "r²SCAN+rVV10 single point with band energies (8 atoms, 160 k-points, bands at 1 k-point): 19 s on 4 vCPUs (AMD EPYC).", "BoltzTraP2, band interpolation and Boltzmann transport (8 atoms, 3 bands, 695 irreducible k-points): 13 s on 4 vCPUs (AMD EPYC).", "Together these used 19 vCPU-minutes."]}}